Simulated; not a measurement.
{"formula": "Na3FeSe3", "space_group": "P2_1/c", "property": "magnetic ground state among collinear orders", "method": {"name": "r²SCAN", "program": "dft", "known_error": "On insulators without a U in our tests, it told rightly whether a magnet has a net moment or is an antiferromagnet in 124 of 135, missed measured ordered moments by 0.4 μB on average, and gave an order to 9 of 22 that really have none. Its competing phases and elements may have used any of our builds. Put on one zero, their energies agreed within 0.13 meV per atom in nine of ten, but about one magnetic run in fifty ended in another state."}, "notes": ["The moments are spins alone, and a site's is that within a sphere whose radius is about 0.4 of its atom's shortest bond.", "A label such as Se2 counts that element's sites, in the structure's order."], "caution": "Some of these results are doubtful; see the notes after them.", "structure": {"cell": {"a": 7.423, "b": 7.15, "c": 14.949, "beta": 119.47}, "sites": [["Na", "4e", 0.005, 0.0116, 0.2777], ["Na", "4e", 0.3803, 0.0114, 0.5952], ["Na", "4e", 0.4457, 0.5106, 0.6114], ["Fe", "4e", 0.0002, 0.6312, 0.4224], ["Se", "4e", 0.0099, 0.206, 0.9254], ["Se", "4e", 0.3009, 0.2299, 0.228], ["Se", "4e", 0.301, 0.7494, 0.4256]], "relaxed_in": "r²SCAN", "starting_structure": "a measured one from the Crystallography Open Database"}, "values": {"magnetic_order": "antiferromagnetic", "kind_of_order_is_decided_in_this_method": true, "net_moment_μB_per_formula_unit": 0.0, "site_moments_μB": {"Fe": [3.49, -3.49], "Se2": [0.13, -0.13], "Se3": [0.13, -0.13]}, "list_of_orders": [{"order": "the ground state's order (spins opposed in all of the Fe–Fe pairs at 3.21 Å, all at 5.74 Å, none at 6.21 Å and all at 6.83 Å)", "energy_meV_per_magnetic_atom": -184}, {"order": "spins opposed in all of the Fe–Fe pairs at 3.21 Å, all at 5.74 Å, none at 6.21 Å and none at 6.83 Å", "energy_meV_per_magnetic_atom": -183}, {"order": "spins opposed in all of the Fe–Fe pairs at 3.21 Å, all at 5.74 Å, all at 6.21 Å and all at 6.83 Å", "energy_meV_per_magnetic_atom": -182}, {"order": "spins opposed in all of the Fe–Fe pairs at 3.21 Å, none at 5.74 Å, half at 6.21 Å and none at 6.83 Å", "energy_meV_per_magnetic_atom": -181}, {"order": "parallel spins", "energy_meV_per_magnetic_atom": 0}]}, "ground_state": {"method": "r²SCAN", "program": "dft", "energy_above_hull_meV_per_atom": 0}, "notes_on_the_results": {"notes": ["By their coarse meshes of k-points, the list's energies can be several meV off.", "Spins are opposed in all of the Fe–Fe pairs at 2.99 Å. The spins form (001) layers 2.0 to 4.5 Å apart, two up and two down.", "This is the lowest state found from 14 collinear starts. The list's distances and energies, per Fe, are from rougher runs with fewer k-points, on the structure relaxed from parallel spins. With the two compared states relaxed and with the full k-points, this state lies 219 meV per Fe below parallel spins. The list leaves out further states, from −180 up.", "Without a U, the gap in r²SCAN of a compound with moments on an open d shell can be several times too narrow."]}}